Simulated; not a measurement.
{"formula": "TaW2MnB4", "space_group": "Pmm2", "property": "magnetocrystalline anisotropy and orbital moments", "method": {"name": "r²SCAN with spin–orbit coupling, in the projected form, by second variation, summed by tetrahedra", "program": "dft", "known_error": "On 20 ferromagnetic metals in our tests, given their measured structures and orders, it had the measured easy direction for 16 and the anisotropy constant within a factor of two for 10, but another order can reverse its sign. r²SCAN has no unique form for spins that can tilt. On 60 random magnets with small cells, in the DFT code but with smearing, older PAW data and coarser k-meshes, the spin–orbit part in its multicollinear form, which we trust less, differed from the projected form's by a median of 21%, and had the other sign for 6. In the projected form, second variation came within 10% of self-consistent runs for 56 of the 58 of those that had both."}, "notes": ["The anisotropy field is 2K/M, the magnetic hardness is √(K/μ₀M²), and the bound on the energy product is for a coercivity as large as that field.", "With so heavy an element, second variation can be a third off a self-consistent result.", "The anisotropy is for 0 K, and includes the dipolar energy. We haven't tested the orbital moments against measurements.", "An element's sites are numbered as they come in the structure.", "The remaining notes are on the crystal's structure and ground state.", "r²SCAN can give a metal moments that are too large, or that the real one lacks, and can choose the wrong order."], "caution": "The crystal's structure or ground state is in some doubt; see the notes after the results.", "structure": {"cell": {"a": 3.076, "b": 3.188, "c": 8.315}, "sites": [["Ta", "1a", 0, 0, 0], ["W", "1b", 0, 0.5, 0.4891], ["W", "1d", 0.5, 0.5, 0.7832], ["Mn", "1c", 0.5, 0, 0.2819], ["B", "1a", 0, 0, 0.6968], ["B", "1b", 0, 0.5, 0.2135], ["B", "1c", 0.5, 0, 0.5683], ["B", "1d", 0.5, 0.5, 0.0911]], "relaxed_in": "r²SCAN", "starting_structure": "a calculated one, made by putting other elements into a structure from the Materials Project or the Crystallography Open Database and relaxing it with the learned potential PET-OMat"}, "values": {"anisotropy_constant_MJ_per_m3": 0.74, "anisotropy_energy_meV_per_magnetic_atom": 0.38, "easy_axis": "a", "hard_axis": "c", "direction_is_clear_of_the_k_point_error": true, "anisotropy_field_T": 4.7, "magnetic_hardness_parameter": 2.46, "bound_on_the_energy_product_kJ_per_m3": 31, "spin_magnetisation_T": 0.39, "orbital_moments_μB": {"spins along a": {"W1": -0.015, "W2": -0.005, "Mn": 0.077}, "spins along b": {"W1": -0.009, "W2": 0.009, "Mn": 0.096}}}, "ground_state": {"method": "r²SCAN", "program": "dft", "energy_above_hull_meV_per_atom": 27, "magnetic_order": "ferromagnetic", "kind_of_order_is_decided_in_this_method": false}, "notes_on_the_results": {"notes": ["Spin–orbit coupling is added to the collinear state by second variation. In r²SCAN the spin moments within atomic spheres are Mn 2.67, B2 −0.05 μB.", "The easiest direction is a. Spins along b cost 0.377 meV per magnetic atom more, and along c, the hardest, 1.222. The barrier between the first two is K = 0.74 MJ/m³, to within about 0.24 from the k-points and how they are summed.", "In meV per magnetic atom, the energy along b less that along a is made of +0.311 from spin–orbit coupling in second variation with smearing, +0.063 from removing the smearing and +0.003 from the dipolar fields between the atoms (without a sample's shape). Half the change in each element's spin–orbit energy is Ta −0.105, W +0.086, Mn +0.061, B +0.000. That splits what two elements cause together equally between them, and would add up to the first part if second order were exact. Here the shares add up to +0.042, which is far from it, so they are at best a rough guide to which element causes the anisotropy.", "Orbital moments are means over a site's atoms, projected on orthogonalised (Löwdin) atomic orbitals, in second variation, and positive where parallel to the atom's spin.", "The dipolar part is summed over the spin density of the run without spin–orbit coupling. It leaves out each atom's field on itself, taking an atom to be all the points that lie nearest to it. With touching spheres as the atoms, it would be +0.004 meV per magnetic atom, in place of +0.003.", "In its projected form, r²SCAN sees the spin density only along the direction that is being tested, so a tilt of the spins away from that direction has no exchange field.", "The finest k-mesh has 11,664 points. The directions' energies are summed on it by tetrahedra, which have no smearing but converge more slowly with the k-mesh. The density, the spin and orbital moments and the elements' shares have a Gaussian smearing of 0.1 eV. The PAW data and the cutoff, of 528 eV, are the defaults of the DFT code.", "The remaining notes are on the crystal's structure and ground state.", "The magnetic order is undecided, since the lowest states are too close to rank with confidence."]}, "run_times": {"this_property": ["r²SCAN single point (8 atoms, 432 k-points, spin-polarised): 35 s on 4 vCPUs (Intel Xeon).", "NumPy and SciPy, dipolar sum over the spin density: 4 s on 4 vCPUs (Intel Xeon).", "r²SCAN single point with force-theorem magnetic anisotropy, continued from the converged state, 2 runs (8 atoms, 432 k-points, spin-polarised): 5.2 min (3,456-point k-mesh for the non-self-consistent bands) and 13 min (11,664-point k-mesh for the non-self-consistent bands) on 4 vCPUs (Intel Xeon).", "Together these used 76 vCPU-minutes."]}}